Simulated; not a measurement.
{"formula": "K3Na3VBr8", "space_group": "R-3m", "property": "magnetic ground state among collinear orders", "method": {"name": "r²SCAN+U+rVV10 (U = 1 eV on V)", "program": "dft", "known_error": "On oxides and halides with a U in our tests, it told rightly whether a magnet has a net moment or is an antiferromagnet in 158 of 184, missed measured ordered moments by 0.3 μB on average, and gave an order to 10 of 11 that really have none. Its competing phases and elements may have used any of our builds. Put on one zero, their energies agreed within 0.13 meV per atom in nine of ten, but about one magnetic run in fifty ended in another state."}, "notes": ["The moments are spins alone, and a site's is that within a sphere whose radius is about 0.4 of its atom's shortest bond.", "In our tests on five chlorides and bromides, the gap in r²SCAN with a U was up to 1.5 eV too narrow."], "caution": "Some of these results are doubtful; see the notes after them.", "structure": {"cell": {"a": 8.487, "c": 22.265}, "sites": [["K", "9d", 0.5, 0, 0.5], ["Na", "9e", 0.5, 0, 0], ["V", "3a", 0, 0, 0], ["Br", "6c", 0, 0, 0.2595], ["Br", "18h", 0.1524, 0.8476, 0.0679]], "relaxed_in": "r²SCAN+U+rVV10 (U = 1 eV on V)", "starting_structure": "a calculated one from the Alexandria database"}, "values": {"magnetic_order": "ferromagnetic", "kind_of_order_is_decided_in_this_method": false, "net_moment_μB_per_formula_unit": 3.0, "magnetisation_T": 0.076, "site_moments_μB": {"V": 2.63}, "list_of_orders": [{"order": "spins opposed in 2/3 of the V–V pairs at 8.49 Å and 2/3 at 8.89 Å", "energy_meV_per_magnetic_atom": -0.1}, {"order": "spins opposed in 2/3 of the V–V pairs at 8.49 Å and 1/3 at 8.89 Å", "energy_meV_per_magnetic_atom": -0.1}, {"order": "spins opposed in none of the V–V pairs at 8.49 Å and all at 8.89 Å", "energy_meV_per_magnetic_atom": -0.1}, {"order": "parallel spins", "energy_meV_per_magnetic_atom": 0}]}, "ground_state": {"method": "r²SCAN+U+rVV10", "program": "dft", "energy_above_hull_meV_per_atom": 27}, "notes_on_the_results": {"notes": ["By their coarse meshes of k-points, the list's energies can be several meV off.", "The magnetic order is undecided, since the lowest states are too close to rank with confidence. One of them has opposed spins and no net moment, and the values are for another. The spins lie 8.5 Å or more apart and hardly couple, so they would be paramagnetic at all but the lowest temperatures.", "No state is clearly lower than this one, of those found from five collinear starts. The list's distances and energies, per V, are from rougher runs with fewer k-points, on the structure relaxed from parallel spins. With the full k-points, and relaxed only where that promised a gain, the best other state lies 0.1 meV per V lower. That is so slight that parallel spins are shown by convention. The gap depends on the order: in r²SCAN+U+rVV10 and on the same k-points, another state, with opposed spins and no net moment, has a gap that is 0.08 eV wider. In the rougher runs, an opposed order at −0.1 meV per V has a gap in r²SCAN+U+rVV10 that is 0.13 eV wider than parallel spins'. The list leaves out the state without moments, which lies at +3331."]}}